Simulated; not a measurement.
{"formula": "Sc3AgN", "space_group": "Imma", "property": "Bader charges", "method": {"name": "r²SCAN, with Bader's analysis of the density", "program": "our DFT code", "known_error": "In our tests on over 100 crystals, our DFT code's and VASP's mean charges of an element differed by 0.01 e in the median, and by about 0.3 e at most, in perchlorates, where our DFT code's match a calculation with all the electrons."}, "notes": ["A Bader charge is not an oxidation state: in a salt it's usually smaller, and in an alloy it also counts how the atoms share the space.", "Our own script averages the atoms' charges, and gives any maximum of the density on a bond between two like atoms of a non-metal or metalloid to those atoms.", "Electrons between the atoms, as in an electride, count as an atom's unless the density has a maximum there."], "structure": {"cell": {"a": 6.284, "b": 8.738, "c": 6.244}, "sites": [["Sc", "4e", 0, 0.25, 0.0668], ["Sc", "8g", 0.25, 0.5345, 0.25], ["Ag", "4e", 0, 0.25, 0.505], ["N", "4a", 0, 0, 0]], "relaxed_in": "r²SCAN", "starting_structure": "a calculated one from the Alexandria database"}, "values": {"mean_charges_e": {"Sc": 1.54, "Ag": -2.57, "N": -2.04}, "mean_basin_volumes_Å3": {"Sc": 11.8, "Ag": 35.6, "N": 14.8}}, "ground_state": {"method": "r²SCAN", "program": "our DFT code", "energy_above_hull_meV_per_atom": 0, "magnetic_order": "none"}, "run_times": {"this_property": ["Our DFT code, r²SCAN single point with Bader charges (10 atoms, 8×8×8 k-mesh): 31 s on 4 vCPUs (AMD EPYC)."]}}